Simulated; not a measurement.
{"formula": "PuHfO3", "space_group": "Pnma", "property": "effective masses", "method": {"name": "r²SCAN without spin–orbit coupling or phonons, as the bare bands' conductivity masses, averaged over each edge's carriers at 300 K", "program": "The DFT code and BoltzTraP2 26.3.1"}, "notes": ["A carrier's mass is the harmonic mean over directions.", "The distance to the next band is the least at one k-point, among the states within 0.1 eV of the edge.", "The moments are held in their order, which a real crystal may have lost at 300 K. Another order, even of nearly the same energy, can halve or double a heavy mass.", "Values are capped at 50 mₑ. A heavier mass is only rough, and the interpolation's noise can make it far too light.", "In reality an actinide's 5f bands are much changed by spin–orbit coupling and by correlation, which are left out, so the figures for any edge that is made of them are only a rough guide.", "The remaining notes are on the crystal's structure and ground state.", "A partly filled 5f shell has several states in r²SCAN, and a calculation can end in one that is up to 0.1 eV per atom above the lowest, with another gap and another ranking of the magnetic orders.", "r²SCAN puts the filled 5f levels of plutonium too high and the empty ones too low, so the real gap may be much wider than r²SCAN's, as it was by 1.5 to 2 eV in our tests of three dioxides.", "The ground state's two gaps alone don't show whether spin–orbit coupling has inverted the bands.", "With spin–orbit coupling a gap in r²SCAN is usually too narrow, unless the bands are inverted, so it needn't be nearer the real one than the gap without.", "r²SCAN can choose the wrong magnetic order, or give one to a crystal that really has none."], "caution": "Some of these results are doubtful; see the notes after them.", "structure": {"cell": {"a": 5.83, "b": 8.149, "c": 5.672}, "sites": [["Pu", "4c", 0.0542, 0.25, 0.4902], ["Hf", "4a", 0, 0, 0], ["O", "4c", 0.4831, 0.25, 0.5824], ["O", "8d", 0.2008, 0.5428, 0.6986]], "relaxed_in": "r²SCAN", "starting_structure": "a calculated one from the Open Quantum Materials Database"}, "values": {"electron_mass_mₑ": 1.8, "electron_masses_by_direction_mₑ": {"along a": 1.3, "along b": 1.8, "along c": 2.9}, "electron_density_of_states_mass_mₑ": 2.6, "effective_density_of_conduction_states_at_300_K_per_cm3": 1.1e+20, "conduction_bottom_at": "Γ", "distance_to_the_next_conduction_band_of_its_spin_eV": 0.0, "hole_mass_mₑ": 13, "hole_masses_by_direction_mₑ": {"along c": 7.1, "along a": 12, "along b": "over 50"}, "hole_density_of_states_mass_mₑ": 12, "effective_density_of_valence_states_at_300_K_per_cm3": 1.1e+21, "valence_top_at": "Γ", "distance_to_the_next_valence_band_of_its_spin_eV": 0.0}, "ground_state": {"method": "r²SCAN", "program": "dft", "energy_above_hull_meV_per_atom": 99, "magnetic_order": "antiferromagnetic"}, "notes_on_the_results": {"notes": ["Spin–orbit coupling, which is left out, takes much of r²SCAN's gap, so the real masses may be far from these, and even several times lighter.", "Two bands of one spin meet at the conduction bottom, to within 5 meV.", "Holes, whose edge lies at Γ: 7.10 mₑ along c, 11.6 along a and 130 along b, with a harmonic mean of 12.8. Their density-of-states mass, with all bands and valleys, is 12.3 mₑ. At the edge's own wavevector, the next band of its spin lies 0.20 eV lower. Among the states within 0.1 eV of the edge, that vertical distance falls to zero.", "The gap of these bands, 0.39 eV, is well under HSE06's, 1.28, so their edges may be other states than the real ones, or have other shapes.", "The remaining notes are on the crystal's structure and ground state.", "The ground state's moments on plutonium are the spins alone, without the orbital moments that spin–orbit coupling brings. The real moments on plutonium, and their order, may be quite different, or they may vanish."], "on_the_method": {"known_error": "We have no test on magnets or on bands as narrow as its holes', whose masses depend strongly on the functional, and whose real carriers often hop as small polarons."}}, "run_times": {"this_property": ["r²SCAN single point with band energies, 6 runs (20 atoms, 150 k-points, spin-polarised): from 2.6 min (bands at 217 k-points) to 7.0 min (bands at 320 k-points) on 16 vCPUs, summing to 27 min.", "BoltzTraP2, band interpolation and Boltzmann transport (20 atoms, 22 bands, 486 irreducible k-points): 13 s on 4 vCPUs (Intel Xeon).", "Together these used 7.2 vCPU-hours."]}}